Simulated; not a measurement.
{"formula": "C17H13ClN4O", "space_group": "P-1", "property": "relaxed structure and formation energy", "method": {"name": "r²SCAN+rVV10", "program": "dft", "known_error": "On molecular and organic crystals with hydrogen in our tests, none with a Hubbard U, it put 14 formation energies 0.1 eV per atom below their measured enthalpies, and made volumes 5% too small, on average. Its competing phases and elements may have used any of our builds. Put on one zero, their energies agreed within 0.13 meV per atom in nine of ten, but about one magnetic run in fifty ended in another state."}, "notes": ["The hull is built from a list of measured and predicted phases of these elements, in the same method. Most of those were relaxed by a learned potential and then loosely by DFT, which in a few left the potential's cell as it was.", "The formation energy leaves out zero-point energy, which matters with so much hydrogen, and in our tests those of compounds rich in N–H bonds lay 0.06 to 0.19 eV per atom below their measured enthalpies.", "The cohesive energy is relative to free atoms, and not to free molecules.", "An organic compound can lie far above the hull and still keep, since its bonds change only over high barriers.", "The groups are judged by their atoms' distances, and leave out bonds to metals.", "A label such as C1 counts that element's sites, in the structure's order.", "The formation energy is relative to graphite, H₂ molecules, O₂ molecules, N₂ molecules and Cl₂ molecules.", "Our list of phases has no other structure of this formula, so none was compared.", "In a crystal of molecules, the gap in r²SCAN+rVV10 was typically 35 to 45% narrower than by G₀W₀ in our tests."], "values": {"formation_energy_eV_per_atom": -0.035, "energy_above_hull_meV_per_atom": 275, "cohesive_energy_eV_per_atom": 5.17, "band_gap_eV": 2.09, "gap_is_direct": false, "least_direct_gap_eV": 2.14, "density_g_per_cm3": 1.5, "volume_Å3_per_atom": 9.96, "magnetic_order": "none", "covalent_groups_of_non_metals_per_formula_unit": {"C17H11ClN4": 1, "H2O": 1}, "dimensions_of_bonding": 0, "is_polar": false, "nearest_neighbours_Å": {"H–O": 0.97, "H–N": 1.03, "C–H": 1.08, "C–N": 1.16, "C–C": 1.37, "C–Cl": 1.74}, "neighbours": {"C1": "1 N at 1.16 Å and 1 C at 1.42 Å (N–C–C 179°)", "C2, C10 and C11": "3 C at 1.39 to 1.45 Å", "C3 and C12": "1 H at 1.09 Å, 1 N at 1.29 to 1.32 Å and 1 C at 1.39 to 1.45 Å (N–C–C 121 to 125°)", "C4, C5, C7, C9, C13, C15, C16 and C17": "1 H at 1.08 Å and 2 C at 1.37 to 1.41 Å (C–C–C 119 to 121°)", "C6 and C14": "1 N at 1.36 Å and 2 C at 1.39 to 1.43 Å", "C8": "2 C at 1.37 and 1.40 Å (122° apart) and 1 Cl at 1.74 Å", "H1, H2, H3, H5, H7, H8, H9, H10, H12 and H13": "1 C at 1.08 to 1.09 Å", "H4": "1 O at 0.99 Å, facing 1 N at 1.79 Å (O–H···N 162°)", "H6": "1 O at 0.97 Å, facing 1 N at 2.01 Å (O–H···N 155°)", "H11": "1 N at 1.03 Å, facing 1 O at 1.84 Å (N–H···O 169°)", "O": "2 H at 0.97 and 0.99 Å (101° apart)", "N1": "2 C at 1.32 and 1.36 Å (117° apart)", "N2": "1 C at 1.16 Å", "N3": "1 C at 1.29 Å and 1 N at 1.35 Å (C–N–N 117°)", "N4": "1 H at 1.03 Å, 1 N at 1.35 Å and 1 C at 1.36 Å (N–N–C 120°)", "Cl": "1 C at 1.74 Å"}, "lowest_mixture_of_other_formulas": [{"formula": "C", "share_of_atoms": 0.458}, {"formula": "NH3", "space_group": "P2_13", "share_of_atoms": 0.222, "formation_energy_eV_per_atom": -0.365, "structure_is_from": "the Materials Project"}, {"formula": "NH4Cl", "space_group": "P-43m", "share_of_atoms": 0.167, "formation_energy_eV_per_atom": -0.706, "structure_is_from": "the Materials Project"}, {"formula": "NH4CH2O2N", "space_group": "Ibam", "share_of_atoms": 0.153, "formation_energy_eV_per_atom": -0.731, "structure_is_from": "the Materials Project"}], "energy_above_that_mixture_meV_per_atom": 275}, "structure": {"cell": {"a": 8.594, "b": 9.775, "c": 10.09, "alpha": 112.06, "beta": 92.5, "gamma": 111.13}, "sites": [["C", "2i", 0.0209, 0.0344, 0.2889], ["C", "2i", 0.1246, 0.929, 0.7149], ["C", "2i", 0.1273, 0.3689, 1.0042], ["C", "2i", 0.1417, 0.4126, 0.6688], ["C", "2i", 0.1691, 0.8912, 0.8275], ["C", "2i", 0.1849, 0.3835, 0.7893], ["C", "2i", 0.2185, 0.9272, 0.605], ["C", "2i", 0.2391, 0.4046, 0.5646], ["C", "2i", 0.2618, 0.3269, 0.0254], ["C", "2i", 0.3076, 0.8493, 0.8303], ["C", "2i", 0.3284, 0.3448, 0.8], ["C", "2i", 0.3482, 0.807, 0.9465], ["C", "2i", 0.3588, 0.8885, 0.6104], ["C", "2i", 0.3653, 0.3136, 0.9229], ["C", "2i", 0.3807, 0.3665, 0.573], ["C", "2i", 0.4034, 0.8504, 0.7212], ["C", "2i", 0.4245, 0.338, 0.6896], ["H", "2i", 0.0325, 0.4418, 0.6612], ["H", "2i", 0.0472, 0.3815, 0.0847], ["H", "2i", 0.095, 0.8935, 0.912], ["H", "2i", 0.1347, 0.6749, 0.1843], ["H", "2i", 0.1819, 0.9556, 0.5178], ["H", "2i", 0.2496, 0.8525, 0.274], ["H", "2i", 0.287, 0.3063, 0.1206], ["H", "2i", 0.2695, 0.8125, 0.0288], ["H", "2i", 0.4315, 0.8854, 0.525], ["H", "2i", 0.4543, 0.3603, 0.4885], ["H", "2i", 0.4214, 0.7332, 0.1362], ["H", "2i", 0.464, 0.6886, 0.3046], ["H", "2i", 0.5131, 0.8211, 0.7256], ["O", "2i", 0.2533, 0.7469, 0.2404], ["N", "2i", 0.086, 0.396, 0.8912], ["N", "2i", 0.1415, 0.0081, 0.2929], ["N", "2i", 0.4732, 0.7648, 0.9514], ["N", "2i", 0.4977, 0.2714, 0.9364], ["Cl", "2i", 0.1897, 0.4453, 0.4183]], "relaxed_in": "r²SCAN+rVV10", "before_relaxation": {"source": "a measured one from the Crystallography Open Database", "space_group": "P-1", "cell": {"a": 8.741, "b": 9.859, "c": 10.23, "alpha": 110.89, "beta": 93.43, "gamma": 110.68}, "sites": [["C", "2i", 0.0162, 0.0351, 0.2902], ["C", "2i", 0.1285, 0.9265, 0.7127], ["C", "2i", 0.1296, 0.3704, 0.9975], ["C", "2i", 0.1449, 0.4147, 0.6657], ["C", "2i", 0.1748, 0.8887, 0.8243], ["C", "2i", 0.1869, 0.3852, 0.7865], ["C", "2i", 0.2179, 0.9241, 0.605], ["C", "2i", 0.2398, 0.4052, 0.5646], ["C", "2i", 0.2613, 0.3278, 0.0209], ["C", "2i", 0.3108, 0.8473, 0.8274], ["C", "2i", 0.3262, 0.3449, 0.7988], ["C", "2i", 0.3546, 0.8053, 0.9436], ["C", "2i", 0.3549, 0.8846, 0.6092], ["C", "2i", 0.3625, 0.3139, 0.9215], ["C", "2i", 0.3779, 0.3654, 0.5746], ["C", "2i", 0.4021, 0.8469, 0.7193], ["C", "2i", 0.4207, 0.3368, 0.6905], ["H", "2i", 0.0515, 0.4409, 0.6557], ["H", "2i", 0.0635, 0.3806, 0.0679], ["H", "2i", 0.1133, 0.8914, 0.898], ["H", "2i", 0.155, 0.689, 0.198], ["H", "2i", 0.1856, 0.9492, 0.5292], ["H", "2i", 0.254, 0.84, 0.269], ["H", "2i", 0.2816, 0.3086, 0.1036], ["H", "2i", 0.2905, 0.8081, 0.0156], ["H", "2i", 0.4171, 0.8834, 0.536], ["H", "2i", 0.4411, 0.3583, 0.5019], ["H", "2i", 0.441, 0.73, 0.123], ["H", "2i", 0.485, 0.6887, 0.3017], ["H", "2i", 0.4966, 0.8208, 0.7214], ["O", "2i", 0.258, 0.7513, 0.2385], ["N", "2i", 0.0883, 0.3981, 0.8854], ["N", "2i", 0.1329, 0.0074, 0.2938], ["N", "2i", 0.4778, 0.765, 0.9497], ["N", "2i", 0.493, 0.2711, 0.9363], ["Cl", "2i", 0.1914, 0.4449, 0.4178]]}}, "measured": ["Measured at 120 K: a = 8.741 Å, b = 9.859 Å, c = 10.230 Å, α = 110.89°, β = 93.43° and γ = 110.68° (Acta Crystallographica E, 2009; COD 2224268). The relaxed volume is 4.8% smaller. In the measured cell, the relaxed fractional coordinates put every atom but H within 0.08 Å of its measured place, and every H within 0.25 Å. A measured place of H is often rough, above all where it was found with X-rays, which hardly see H and put it too near the atom that it is bonded to."], "notes_on_the_results": {"notes": ["DFT reaches this structure both by itself and after a learned potential has taken the relaxation's first steps. No distortion of lower symmetry was looked for, except any that an order of spins or orbitals brings, so the crystal may be unstable against one.", "The strongest bonds, judged by their lengths, form separate C₁₇H₁₁N₄Cl and H₂O groups, and the shortest contact between those is H–N at 1.79 Å. Between atoms other than H it is O–N at 2.75 Å.", "No moments survive from a start with parallel spins.", "The band gap is indirect, from the zone-boundary point k = (0.5, 0, −0.5) to the zone-boundary point k = (0, 0.5, 0). The least direct gap lies at a point near k = (0.26, 0.2, −0.25). Here k is in the reciprocal axes of the conventional cell."]}, "run_times": {"relaxation_and_ground_state": ["The learned potential PET-MAD, first guess at the structure, which DFT may not use (72 atoms): 67 s on 4 vCPUs (AMD EPYC).", "r²SCAN+rVV10 single point, 2 runs (72 atoms, spin-polarised): 19 s (18 k-points) and 24 s (12 k-points) on 16 vCPUs.", "r²SCAN+rVV10 relaxation, 5 runs (72 atoms): from 12 s (18 k-points, 2 steps) to 43 s (64 k-points, 2 steps) on 16 vCPUs, summing to 2.2 min.", "r²SCAN+rVV10 single point with band energies, 3 runs (72 atoms, 18 k-points): from 16 s (bands at 30 k-points) to 64 s (bands at 46 k-points) on 16 vCPUs, summing to 1.7 min.", "Together these used 79 vCPU-minutes."]}}